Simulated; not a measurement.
{"formula": "K6MgBr8", "space_group": "Fm-3m", "property": "electric field gradients and quadrupole couplings", "method": {"name": "r²SCAN+rVV10", "program": "dft", "known_error": "In our tests on 74 crystals, 83 quadrupole couplings of various elements lay typically 10% from the measured ones, and within 25% four times in five, though small ones can be far off."}, "notes": ["The gradients are for atoms at rest. Vzz is the tensor's principal value of largest size. A coupling is the size of eQVzz/h, for the isotope's tabulated quadrupole moment Q (Stone, IAEA, INDC(NDS)-0833, 2021). A site's number counts its element's sites in the structure's order.", "The remaining notes are on the crystal's structure and ground state.", "The gap of a halide in r²SCAN+rVV10 is typically 25 to 35% too narrow, by our tests."], "values": {"sites": {"K": {"Vzz_1e21_V_per_m2": 1.17, "asymmetry": 0.61, "isotope": "39K", "quadrupole_coupling_size_MHz": 1.71, "highest_NQR_line_MHz": 0.906}, "Mg": {"Vzz_1e21_V_per_m2": 0.0}, "Br1": {"Vzz_1e21_V_per_m2": 0.0}, "Br2": {"Vzz_1e21_V_per_m2": 8.62, "asymmetry": 0.0, "Vzz_axis": "along ⟨100⟩ (towards a neighbouring Mg)", "isotope": "79Br", "quadrupole_coupling_size_MHz": 64.3, "highest_NQR_line_MHz": 32.2}}}, "structure": {"cell": {"a": 12.908}, "sites": [["K", "24d", 0, 0.25, 0.25], ["Mg", "4a", 0, 0, 0], ["Br", "8c", 0.25, 0.25, 0.25], ["Br", "24e", 0.2114, 0, 0]], "relaxed_in": "r²SCAN+rVV10", "starting_structure": "a calculated one, made by putting other elements into a structure from the Materials Project or the Crystallography Open Database and relaxing it with the learned potential PET-OMat"}, "ground_state": {"method": "r²SCAN+rVV10", "program": "dft", "energy_above_hull_meV_per_atom": 21, "magnetic_order": "none"}, "notes_on_the_results": {"notes": ["By Löwdin's projections, Br2's p orbital along the axis of Vzz holds 1.90 electrons, and the two across it 1.94 each on average. These counts move charge from anions to cations, so they compare only between sites with like neighbours, and to about 0.03 electron. In our tests an imbalance of under 0.2 electron followed the gradient poorly."]}, "run_times": {"this_property": ["r²SCAN+rVV10 single point with electric field gradients (15 atoms, 4×4×4 k-mesh): 17 s on 4 vCPUs (Intel Xeon).", "r²SCAN+rVV10 single point (15 atoms, 4×4×4 k-mesh): 26 s on 4 vCPUs (Intel Xeon).", "Together these used 2.9 vCPU-minutes."]}}